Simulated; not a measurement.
{"formula": "MgAl2TeSe3", "space_group": "P1", "property": "band gap", "method": {"name": "HSE06, without phonons or spin–orbit coupling, but for the values that name the coupling", "program": "dft", "known_error": "In our tests on 150 semiconductors to which it gave 1 to 4 eV, HSE06 missed the measured gap by 0.3 eV on average, and was up to about 1 eV too narrow in ionic ones."}, "notes": ["The change that spin–orbit coupling makes to the gap is from HSE06 made self-consistent with it.", "Coordinates of k are in the reciprocal axes of the conventional cell."], "values": {"band_gap_eV": 3.16, "gap_type": "indirect", "valence_top_at": "zone-boundary point k = (0.5, −0.5, 0)", "conduction_bottom_at": "Γ", "least_direct_gap_eV": 3.25, "least_direct_gap_at": "Γ", "band_gap_with_spin_orbit_eV": 3.12, "gap_type_with_spin_orbit": "direct, or nearly so", "least_direct_gap_with_spin_orbit_eV": 3.12}, "structure": {"cell": {"a": 5.813, "b": 5.918, "c": 6.777, "alpha": 114.17, "beta": 114.57, "gamma": 91.13}, "sites": [["Mg", "1a", 0, 0, 0], ["Al", "1a", 0.2155, 0.739, 0.4786], ["Al", "1a", 0.4734, 0.5148, 0.9916], ["Te", "1a", 0.5923, 0.1392, 0.7078], ["Se", "1a", 0.1052, 0.6082, 0.7261], ["Se", "1a", 0.372, 0.4054, 0.2553], ["Se", "1a", 0.8476, 0.8663, 0.2523]], "relaxed_in": "r²SCAN+rVV10", "starting_structure": "a calculated one from the Open Quantum Materials Database"}, "ground_state": {"method": "r²SCAN+rVV10", "program": "dft", "energy_above_hull_meV_per_atom": 11, "band_gap_eV": 2.75, "band_gap_with_spin_orbit_eV": 2.72, "magnetic_order": "none"}, "run_times": {"this_property": ["HSE06 single point with band energies, 2 runs (7 atoms, bands at 1 k-point): 16 s (3×3×3 k-mesh) and 26 s (4×4×4 k-mesh) on 16 vCPUs (AMD EPYC).", "HSE06+SOC single point with band energies (7 atoms, 3×3×3 k-mesh, bands at 1 k-point): 93 s on 16 vCPUs (AMD EPYC).", "Together these used 36 vCPU-minutes."]}}